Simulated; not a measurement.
{"formula": "SrMnIrP2", "space_group": "I-4m2", "property": "relaxed structure and formation energy", "method": {"name": "r²SCAN", "program": "dft", "known_error": "On magnetic metals in our tests, it missed measured formation enthalpies by 0.08 eV per atom and volumes by 2% on average. Its competing phases and elements may have used any of our builds. Put on one zero, their energies agreed within 0.13 meV per atom in nine of ten, but about one magnetic run in fifty ended in another state."}, "notes": ["A learned potential took the relaxation's first steps, and DFT finished it. No distortion of lower symmetry was looked for, except any that an order of spins or orbitals brings, so the crystal may be unstable against one.", "The values with spin–orbit coupling rest on a further run, with no atom moved and the spins started along c. All the others leave it out.", "The hull is built from a list of measured and predicted phases of these elements, in the same method. Most of those were relaxed by a learned potential and then loosely by DFT, which in a few left the potential's cell as it was.", "In our tests the cohesive energies of 22 transition metals missed by 0.4 eV per atom on average, and a compound carries its elements' errors in proportion.", "The states at the Fermi level are averaged over about 0.1 eV.", "Our list of phases has no other structure of this formula, so none was compared.", "r²SCAN can give a metal moments that are too large, or that the real one lacks, and can choose the wrong order."], "values": {"formation_energy_eV_per_atom": -0.919, "energy_above_hull_meV_per_atom": 98, "cohesive_energy_eV_per_atom": 4.7, "band_gap_eV": 0.0, "states_at_fermi_level_per_eV_per_atom": 0.28, "unenhanced_sommerfeld_coefficient_mJ_per_K2_per_mol_of_atoms": 0.66, "density_g_per_cm3": 7.1, "volume_Å3_per_atom": 18.56, "magnetic_order": "antiferromagnetic", "kind_of_order_is_decided_in_this_method": true, "net_moment_μB_per_formula_unit": 0.0, "formation_energy_with_spin_orbit_eV_per_atom": -0.911, "band_gap_with_spin_orbit_eV": 0.0, "states_at_fermi_level_with_spin_orbit_per_eV_per_atom": 0.28, "dimensions_of_bonding": 3, "is_polar": false, "nearest_neighbours_Å": {"Ir–P": 2.35, "Mn–P": 2.35, "Sr–P": 3.27}, "neighbours": {"Sr": "8 P at 3.27 Å [SrP₈ cube]", "Mn": "4 P at 2.35 Å and 4 Ir at 2.80 Å [MnP₄ tetrahedron, angles 107 to 114°]", "Ir": "4 P at 2.35 Å and 4 Mn at 2.80 Å [IrP₄ tetrahedron, angles 107 to 114°]", "P": "2 Mn at 2.35 Å, 2 Ir at 2.35 Å and 4 Sr at 3.27 Å"}, "shortest_distances_of_other_pairs_Å": {"Sr–Mn": 3.57, "Sr–Ir": 3.57, "Sr–Sr": 3.95, "Mn–Mn": 3.95, "Ir–Ir": 3.95}, "lowest_mixture_of_other_formulas": [{"formula": "SrIr2P2", "space_group": "P3_221", "share_of_atoms": 0.5, "formation_energy_eV_per_atom": -1.037, "structure_is_from": "the Materials Project"}, {"formula": "SrMn2P2", "space_group": "I4/mmm", "share_of_atoms": 0.5, "formation_energy_eV_per_atom": -0.997, "structure_is_by_analogy": true}], "energy_above_that_mixture_meV_per_atom": 98}, "structure": {"cell": {"a": 3.953, "c": 11.882}, "sites": [["Sr", "2a", 0, 0, 0], ["Mn", "2c", 0, 0.5, 0.25], ["Ir", "2d", 0, 0.5, 0.75], ["P", "4e", 0, 0, 0.3571]], "relaxed_in": "r²SCAN", "before_relaxation": {"source": "a calculated one from the Alexandria database", "space_group": "I-4m2", "cell": {"a": 3.97, "c": 11.476}, "sites": [["Sr", "2a", 0, 0, 0], ["Mn", "2c", 0, 0.5, 0.25], ["Ir", "2d", 0, 0.5, 0.75], ["P", "4e", 0, 0, 0.3516]]}}, "notes_on_the_results": {"notes": ["Through its 8 P, Sr shares faces with 4 Sr, edges with 4 Sr, 4 Mn and 4 Ir, and corners with 8 Mn and 8 Ir. Through its 4 P, Mn shares edges with 4 Sr and 4 Ir, and corners with 8 Sr and 4 Mn (Mn–P–Mn 114°). Through its 4 P, Ir shares edges with 4 Sr and 4 Mn, and corners with 8 Sr and 4 Ir (Ir–P–Ir 114°).", "The formation energy is relative to fcc Sr (ferromagnetic in r²SCAN, unlike the real metal; the moments lower that metal by about 8 meV per Sr atom), antiferromagnetic δ-Mn (lower in r²SCAN than its usual form), fcc Ir and black P (measured enthalpies usually start from red P or else from white P, which lies higher).", "It has no gap, as the valence and conduction bands overlap, by at least 0.28 eV.", "With spin–orbit coupling it has no gap, as the valence and conduction bands overlap by at least 0.24 eV. Without it there is none, as they overlap by at least 0.28 eV. The two overlaps come from different k-points, so a change in them needn't all be the coupling's."]}, "run_times": {"relaxation_and_ground_state": ["The learned potential PET-OMat, first guess at the structure, which DFT may not use (5 atoms): 7 s on 4 vCPUs (AMD EPYC).", "r²SCAN single point, 12 runs: from 7 s (5 atoms, 100 k-points, spin-polarised) to 27 s (10 atoms, 256 k-points, spin-polarised, light settings) on 4 vCPUs (AMD EPYC), summing to 3.0 min.", "r²SCAN single point, 5 runs (spin-polarised): from 11 s (10 atoms, 288 k-points, light settings) to 42 s (20 atoms, 144 k-points, light settings) on 16 vCPUs (AMD EPYC), summing to 95 s.", "r²SCAN relaxation, 4 runs (5 atoms, 400 k-points): from 9 s (2 steps) to 23 s (spin-polarised, 7 steps) on 4 vCPUs (AMD EPYC), summing to 59 s.", "r²SCAN relaxation, 3 runs (10 atoms, spin-polarised): from 19 s (225 k-points, 6 steps) to 22 s (200 k-points, 8 steps) on 16 vCPUs (AMD EPYC), summing to 60 s.", "r²SCAN single point with band energies, 4 runs (10 atoms, 504 k-points, spin-polarised): from 14 s (bands at 26 k-points) to 54 s (bands at 638 k-points) on 16 vCPUs (AMD EPYC), summing to 2.1 min.", "r²SCAN single point with density of states (10 atoms, 162 k-points, 1,296-point k-mesh for the density of states, spin-polarised): 23 s on 16 vCPUs (AMD EPYC).", "r²SCAN+SOC single point with density of states (10 atoms, 162 k-points, 1,296-point k-mesh for the density of states): 71 s on 16 vCPUs (AMD EPYC).", "r²SCAN+SOC single point with band energies (10 atoms, 162 k-points, bands at 13 k-points): 27 s on 16 vCPUs (AMD EPYC).", "Together these used 2.1 vCPU-hours."]}}